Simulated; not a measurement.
{"formula": "AgZnCrF6", "space_group": "P-31c", "property": "band gap", "method": {"name": "HSE06, without phonons or spin–orbit coupling", "program": "dft", "known_error": "In our tests on 44 magnetic insulators of 3d metals, HSE06 missed the measured gap, mostly an edge of absorption, by 0.7 eV on average, and was usually too wide."}, "notes": ["Excitations within a partly filled d shell can absorb light far below this gap.", "The remaining notes are on the crystal's structure and ground state.", "r²SCAN+U can choose the wrong magnetic order, or give one to a crystal that really has none."], "caution": "The crystal's structure or ground state is in some doubt; see the notes after the results.", "structure": {"cell": {"a": 5.269, "c": 10.246}, "sites": [["Ag", "2b", 0, 0, 0], ["Zn", "2c", "1/3", "2/3", 0.25], ["Cr", "2d", "2/3", "1/3", 0.25], ["F", "12i", 0.0166, 0.3766, 0.647]], "relaxed_in": "r²SCAN+U (U = 1 eV on Cr)", "starting_structure": "a calculated one from the Alexandria database"}, "values": {"band_gap_eV": 4.64, "gap_type": "direct", "valence_top_at": "Γ", "conduction_bottom_at": "Γ", "least_direct_gap_eV": 4.64, "sizes_of_the_largest_moments_within_atomic_spheres_μB": {"Cr": 2.44}}, "ground_state": {"method": "r²SCAN+U", "program": "dft", "energy_above_hull_meV_per_atom": 23, "band_gap_eV": 3.04, "magnetic_order": "ferromagnetic", "kind_of_order_is_decided_in_this_method": false}, "notes_on_the_results": {"notes": ["Both edges belong to the majority spin.", "The remaining notes are on the crystal's structure and ground state.", "The magnetic order is undecided, since the lowest states are too close to rank with confidence.", "The gap depends on the order: in r²SCAN+U and on the same k-points, another state, with opposed spins and no net moment, has a gap that is 0.10 eV wider."]}, "run_times": {"this_property": ["HSE06 single point with band energies (18 atoms, 32 k-points, bands at 2 k-points, spin-polarised): 72 s on 16 vCPUs (AMD EPYC)."]}}